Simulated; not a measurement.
{"formula": "PuH2Cl8", "space_group": "P-1", "property": "band gap", "method": {"name": "HSE06, without phonons or spin–orbit coupling", "program": "dft", "known_error": "We have no test on such magnets, and in our tests on four magnetic dioxides of actinides HSE06 missed the measured gap by 0.3 eV on average."}, "notes": ["The least direct gap is taken within one spin.", "HSE06 with spin–orbit coupling isn't set up here for magnets.", "Spin–orbit coupling, which is left out, splits a partly filled f shell, and may change this gap markedly.", "Coordinates of k are in the reciprocal axes of the conventional cell.", "The remaining notes are on the crystal's structure and ground state.", "A partly filled 5f shell has several states in r²SCAN, and a calculation can end in one that is up to 0.1 eV per atom above the lowest, with another gap and another ranking of the magnetic orders. An order of the 5f electrons can distort a crystal far more here than it really does: in our tests it strained a cubic one by 3.5%.", "r²SCAN puts the filled 5f levels of plutonium too high and the empty ones too low, so the real gap may be much wider than r²SCAN's, as it was by 1.5 to 2 eV in our tests of three dioxides.", "r²SCAN+rVV10 can choose the wrong magnetic order, or give one to a crystal that really has none."], "caution": "The crystal's structure or ground state is in some doubt; see the notes after the results.", "values": {"band_gap_eV": 1.43, "gap_type": "indirect", "valence_top_at": "zone-boundary point k = (0.5, 0, 0)", "conduction_bottom_at": "zone-boundary point k = (0, 0.5, 0.5)", "least_direct_gap_eV": 1.59, "least_direct_gap_at": "zone-boundary point k = (0, 0.5, 0)", "band_gap_with_spin_orbit_eV": null}, "structure": {"cell": {"a": 5.963, "b": 7.083, "c": 7.286, "alpha": 62.23, "beta": 89.83, "gamma": 89.18}, "sites": [["Pu", "1a", 0, 0, 0], ["H", "2i", 0.2838, 0.4918, 0.6532], ["Cl", "2i", 0.2348, 0.1497, 0.6827], ["Cl", "2i", 0.2355, 0.6772, 0.1541], ["Cl", "2i", 0.2402, 0.165, 0.1535], ["Cl", "2i", 0.2985, 0.6731, 0.6543]], "relaxed_in": "r²SCAN+rVV10", "starting_structure": "a calculated one from the Alexandria database"}, "ground_state": {"method": "r²SCAN+rVV10", "program": "dft", "energy_above_hull_meV_per_atom": 117, "band_gap_eV": 0.62, "band_gap_with_spin_orbit_eV": 0.56, "magnetic_order": "ferromagnetic", "kind_of_order_is_decided_in_this_method": false}, "notes_on_the_results": {"notes": ["Both edges belong to the majority spin.", "The remaining notes are on the crystal's structure and ground state.", "The crystal's relaxation began in space group C2/m with 11 atoms in the primitive cell, and didn't keep that symmetry.", "The ground state's moments on plutonium are the spins alone, without the orbital moments that spin–orbit coupling brings. The real moments on plutonium, and their order, may be quite different, or they may vanish.", "The magnetic order is undecided, since the lowest states are too close to rank with confidence.", "The gap depends on the order: in r²SCAN+rVV10 and on the same k-points, another state, with opposed spins and no net moment, has a gap that is 0.19 eV wider."]}, "run_times": {"this_property": ["HSE06 single point with band energies (11 atoms, 36 k-points, bands at 7 k-points, spin-polarised): 6.7 min on 16 vCPUs (Intel Xeon).", "PBEsol+U single point, 5 runs (11 atoms, 12 k-points, spin-polarised): 9 to 16 s each on 4 vCPUs (Intel Xeon), summing to 62 s.", "PBEsol+U search for the lowest filling of the orbitals (11 atoms, 12 k-points, spin-polarised, light settings): 28 s on 4 vCPUs (Intel Xeon).", "HSE06 single point (11 atoms, 36 k-points, spin-polarised): 8.4 min on 16 vCPUs (Intel Xeon).", "Together these used 4.1 vCPU-hours."]}}